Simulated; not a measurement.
{"formula": "Rb2PbTh2Te6", "space_group": "C2/m", "property": "orbital make-up of the electronic states", "method": {"name": "r²SCAN+rVV10, with Löwdin's projections of the states", "program": "our DFT code", "known_error": "In our tests on 61 crystals, our DFT code and VASP agreed within 0.05 eV on a centre and 1 point on a share nine times in ten, but another choice of orbitals often changes a share by 10 to 60% of itself, and typically moves a centre by 0.1 eV, or by 0.3 for an early metal's d and 0.7 for a metal's p."}, "notes": ["Our DFT code projects the states on free atoms' orbitals, made orthogonal by Löwdin's method, and our own script averages over energy, so counts and shares are approximate.", "A shell's centre is the mean energy of the middle 80% of its filled states, over all its element's atoms, and its marks are the means around their 10% and 90% points. Its count includes its share of the bonds, so a formally empty shell has one too.", "The shares of the highest filled and the lowest empty state are means over any states that are degenerate with them. Those within 0.3 eV can differ, since a flatter band nearby can outweigh that state.", "In reality the 5f states of Th are much changed by spin–orbit coupling and by correlation, which are left out, so their figures are only a rough guide.", "The rest of the states lies in shells that aren't named, such as most elements' outer s, or in no orbital, as between the atoms. Most metals' empty p shells aren't projected on, so their neighbours' counts and shares take in part of that weight.", "The d shell of Th is wide enough to take in part of the neighbours' states, so its weight in the filled states can be too high.", "The f shell of Th is empty in the free atom, so its count is mixed in from other states, and its weight in the filled states depends much on the projection.", "r²SCAN puts the empty f levels of Th too low, so their share of the lowest empty states can be too high.", "These states are calculated without spin–orbit coupling, which would split Pb 6p, Rb 4p, Te 5p, Th 5f and Th 6d.", "The remaining notes are on the crystal's structure and ground state.", "The gap in r²SCAN+rVV10 is typically 20 to 30% too narrow, by our tests.", "With spin–orbit coupling a gap in r²SCAN+rVV10 is usually too narrow, so it needn't be nearer the real one than the gap without."], "structure": {"cell": {"a": 7.936, "b": 13.784, "c": 8.891, "beta": 106.56}, "sites": [["Rb", "4g", 0, 0.1609, 0], ["Pb", "2c", 0, 0, 0.5], ["Th", "4h", 0, 0.3333, 0.5], ["Te", "4i", 0.2829, 0, 0.2924], ["Te", "8j", 0.2394, 0.1726, 0.7065]], "relaxed_in": "r²SCAN+rVV10", "starting_structure": "a calculated one from the Alexandria database"}, "values": {"filled_shells": {"Rb 4p": {"electrons_per_atom": 6.0, "centre_eV": -10.81, "lower_mark_eV": -10.9, "upper_mark_eV": -10.4}, "Pb 6s": {"electrons_per_atom": 2.0, "centre_eV": -6.86, "lower_mark_eV": -9.5, "upper_mark_eV": -1.4}, "Pb 6p": {"electrons_per_atom": 1.7, "centre_eV": null, "lower_mark_eV": null, "upper_mark_eV": -1.1}, "Th 6d": {"electrons_per_atom": 2.4, "centre_eV": null, "lower_mark_eV": null, "upper_mark_eV": -0.8}, "Th 5f": {"electrons_per_atom": 0.6, "centre_eV": -0.69, "lower_mark_eV": -3.0, "upper_mark_eV": -0.2}, "Te 5s": {"electrons_per_atom": 1.7, "centre_eV": -9.74, "lower_mark_eV": -10.4, "upper_mark_eV": -8.6}, "Te 5p": {"electrons_per_atom": 4.6, "centre_eV": -1.28, "lower_mark_eV": -2.5, "upper_mark_eV": -0.3}}, "shares_within_0.3_eV_of_the_valence_band_top_percent": {"Te 5p": 80, "Th 5f": 8, "Pb 6s": 5, "Th 6d": 5, "the rest": 2}, "shares_within_0.3_eV_of_the_conduction_band_bottom_percent": {"Th 6d": 53, "Th 5f": 27, "Te 5p": 8, "Pb 6p": 3, "the rest": 10}, "shares_of_the_highest_filled_state_percent": {"Te 5p": 74, "Th 5f": 10, "Pb 6s": 9, "Th 6d": 6, "the rest": 1}, "shares_of_the_lowest_empty_state_percent": {"Th 6d": 64, "Th 5f": 11, "Te 5p": 9, "the rest": 15}}, "ground_state": {"method": "r²SCAN+rVV10", "program": "our DFT code", "energy_above_hull_meV_per_atom": 5, "magnetic_order": "none"}, "notes_on_the_results": {"notes": ["Part of Pb 6p lies far down, among the s bands, which pull its lower mark down to −8.9 eV, and can pull its centre too, which comes out at −2.67 eV, so neither is given as a value.", "Part of Th 6d lies far down, among the s bands, which pull its lower mark down to −8.9 eV, and can pull its centre too, which comes out at −2.34 eV, so neither is given as a value.", "Energies are from the valence-band top, and states are counted down to −12 eV, or −17 for Rb 4p, Pb 6s, Pb 6p, Th 6d, Te 5s and Te 5p. A shell may have gaps between its marks, so its centre is a mean and needn't be a level. Weight in a distant band can pull a mark far out, and the centre too.", "The highest energy at which Rb 4p holds most of the states is −10.69 eV, with no empty range between that and the next filled states."]}, "run_times": {"this_property": ["Our DFT code, r²SCAN+rVV10 single point with density of states (11 atoms, 48 k-points, 567-point k-mesh for the density of states): 96 s on 16 vCPUs (Intel Xeon)."]}}